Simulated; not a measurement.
{"formula": "C9H6N12S4Zn4", "space_group": "R3m", "property": "effective masses", "method": {"name": "r²SCAN+rVV10 without spin–orbit coupling or phonons, as the bare bands' conductivity masses, averaged over each edge's carriers at 300 K", "program": "The DFT code and BoltzTraP2 26.3.1", "known_error": "We have no test on bands as narrow as its holes', whose masses depend strongly on the functional, and whose real carriers often hop as small polarons, while in our tests the electrons' masses of 12 semiconductors were 8% off HSE06's."}, "notes": ["A carrier's mass is the harmonic mean over directions.", "The distance to the next band is the least at one k-point, among the states within 0.1 eV of the edge.", "A density-of-states mass gives the effective density of states at 300 K, and can lie under the conductivity mass where a band isn't parabolic.", "The remaining notes are on the crystal's structure and ground state.", "The gap in r²SCAN+rVV10 is typically 20 to 30% too narrow, by our tests."], "values": {"electron_mass_mₑ": 2.5, "electron_masses_by_direction_mₑ": {"in the ab plane": 2.0, "along c": 4.2}, "electron_density_of_states_mass_mₑ": 3.9, "effective_density_of_conduction_states_at_300_K_per_cm3": 2e+20, "conduction_bottom_at": "Γ", "distance_to_the_next_conduction_band_eV": 0.0, "hole_mass_mₑ": 4.9, "hole_masses_by_direction_mₑ": {"in the ab plane": 4.1, "along c": 7.7}, "hole_density_of_states_mass_mₑ": 4.1, "effective_density_of_valence_states_at_300_K_per_cm3": 2.1e+20, "valence_top_at": "Γ", "distance_to_the_next_valence_band_eV": 0.0}, "structure": {"cell": {"a": 13.964, "c": 8.089}, "sites": [["Zn", "3a", 0, 0, 0], ["Zn", "9b", 0.0812, 0.9188, 0.4363], ["C", "9b", 0.1228, 0.8772, 0.8883], ["C", "18c", 0.1113, 0.3744, 0.2948], ["N", "9b", 0.0763, 0.9237, 0.9304], ["N", "9b", 0.1561, 0.8439, 0.3381], ["N", "18c", 0.1856, 0.4692, 0.2292], ["H", "18c", 0.0257, 0.3508, 0.3121], ["S", "3a", 0, 0, 0.2904], ["S", "9b", 0.1862, 0.8138, 0.8251]], "relaxed_in": "r²SCAN+rVV10", "starting_structure": "a measured one from the Crystallography Open Database"}, "ground_state": {"method": "r²SCAN+rVV10", "program": "dft", "energy_above_hull_meV_per_atom": 216, "magnetic_order": "none"}, "notes_on_the_results": {"notes": ["Two bands meet at the conduction bottom."]}, "run_times": {"this_property": ["r²SCAN+rVV10 single point with band energies, 5 runs (35 atoms, 3×3×3 k-mesh): from 11 s (bands at 19 k-points) to 82 s (bands at 320 k-points) on 16 vCPUs (AMD EPYC), summing to 3.7 min.", "BoltzTraP2, band interpolation and Boltzmann transport (35 atoms, 10 bands, 162 irreducible k-points): 6 s on 4 vCPUs (AMD EPYC).", "Together these used 59 vCPU-minutes."]}}